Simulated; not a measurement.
{"formula": "KNaAl2H8", "space_group": "R-3m", "property": "refractive index and optical absorption", "method": {"name": "r²SCAN by independent particles, moved to HSE06's gap, without excitons, local fields, phonons or spin–orbit coupling", "program": "dft", "known_error": "In our tests on 54 crystals with direct gaps over 1.2 eV, it missed the refractive index measured below the gap by 3% on average, while Abbe numbers were about a quarter too high, and absorption near the edge was often only half the measured."}, "notes": ["Coordinates of k are in the reciprocal axes of the conventional cell.", "The remaining notes are on the crystal's structure and ground state.", "The gap in r²SCAN is typically 20 to 30% too narrow, by our tests."], "structure": {"cell": {"a": 5.466, "c": 18.911}, "sites": [["K", "3a", 0, 0, 0], ["Na", "3b", 0, 0, 0.5], ["Al", "6c", 0, 0, 0.2282], ["H", "6c", 0, 0, 0.1425], ["H", "18h", 0.1718, 0.8282, 0.4099]], "relaxed_in": "r²SCAN", "starting_structure": "a calculated one from the Open Quantum Materials Database"}, "values": {"refractive_index_at_long_wavelengths": 1.64, "electronic_permittivity": 2.68, "refractive_index_at_589_nm": 1.67, "refractive_index_at_589_nm_by_polarisation": {"across c": 1.67, "along c": 1.65}, "birefringence_at_long_wavelengths": 0.017, "birefringence_at_589_nm": 0.019, "abbe_number": 29, "onset_of_direct_absorption_at_1_per_μm_eV": 6.37, "onset_above_band_gap_eV": 0.43, "onset_of_direct_absorption_at_10_per_μm_eV": 6.57, "direct_absorption_at_589_nm_per_μm": 0, "efficiency_of_an_ideal_solar_cell_0.5_μm_thick_by_direct_absorption_percent": 0.0}, "ground_state": {"method": "r²SCAN", "program": "dft", "energy_above_hull_meV_per_atom": 6, "magnetic_order": "none"}, "notes_on_the_results": {"notes": ["Every transition is moved up by 0.62 eV, which makes the least direct gap 6.36 eV, as in HSE06. The band gap in HSE06 is 5.93 eV, and without phonons nothing is absorbed between the two.", "The transition across r²SCAN's least direct gap, at a point near k = (0.28, 0.36, 1), is weak: its Kane energy 2|p|²/m is 0.80 eV, as a mean over polarisations (0.87 across c and 0.65 along c). The first transition at that point whose mean Kane energy is 1 eV or more lies 0.37 eV higher.", "The polarisations' onsets lie close together: their spread, from where one reaches 1 per μm to where all do, is 0.01 eV.", "Up to 13 eV, the mean ε₂, smoothed by 0.1 eV, has a peak of 6.6 at 7.4 eV.", "The onsets share the error of HSE06's gap. In our tests on crystals other than halides to which it gave 4 to 6 eV, HSE06 missed 14 measured band gaps by 0.4 eV on average, nearly always too narrow, and 28 edges of absorption by as much, either way."]}, "run_times": {"this_property": ["HSE06 single point with band energies (12 atoms, 36 k-points, bands at 5 k-points): 9 s on 16 vCPUs (AMD EPYC).", "r²SCAN single point with independent-particle optics (12 atoms, 100 k-points, 55 bands, k·p interpolation between the k-points): 29 s on 4 vCPUs (Intel Xeon).", "r²SCAN single point with independent-particle optics (12 atoms, 100 k-points, 1 k-point for the optics, 25 empty bands): 11 s on 4 vCPUs (Intel Xeon).", "Together these used 5.1 vCPU-minutes."]}}